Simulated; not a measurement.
{"formula": "Sr2NCl", "space_group": "R-3m", "property": "spin–orbit splittings at the band edges", "method": {"name": "r²SCAN with spin–orbit coupling", "program": "dft", "known_error": "In our tests on 11 semiconductors with no atom heavier than tellurium, r²SCAN's split-off energies were typically 5% under the measured ones (in Carrier and Wei, arXiv:cond-mat/0403409), while its gaps are usually too narrow, and its spin splittings have had only one test against measurement (Sakano et al., arXiv:1205.3005)."}, "notes": ["The bands, and so the gap, were made self-consistent with spin–orbit coupling, with no atom moved.", "The crystal has an inversion, which with time reversal keeps every level twofold, so no band's spins are split.", "Coordinates of k are in the reciprocal axes of the conventional cell.", "The remaining notes are on the crystal's structure and ground state.", "The gap in r²SCAN is typically 20 to 30% too narrow, by our tests."], "values": {"r²SCAN_gap_without_the_coupling_eV": 2.21, "r²SCAN_gap_with_the_coupling_eV": 2.19, "valence_top_at": "zone-boundary point k = (0, 0.5, 1)", "conduction_bottom_at": "zone-boundary point k = (0, 0.5, 1)", "valence_spin_splitting_meV": 0, "valence_spin_splitting_coefficient_α_eV_Å": 0, "conduction_spin_splitting_meV": 0, "conduction_spin_splitting_coefficient_α_eV_Å": 0}, "structure": {"cell": {"a": 3.889, "c": 21.106}, "sites": [["Sr", "6c", 0, 0, 0.2698], ["N", "3a", 0, 0, 0], ["Cl", "3b", 0, 0, 0.5]], "relaxed_in": "r²SCAN", "starting_structure": "a measured one from the Crystallography Open Database"}, "ground_state": {"method": "r²SCAN", "program": "dft", "energy_above_hull_meV_per_atom": 0, "magnetic_order": "none"}, "notes_on_the_results": {"notes": ["Without the coupling, neither edge is a threefold level that lies clear of the other bands, so no split-off energy is given."]}, "run_times": {"this_property": ["r²SCAN+SOC single point with band energies (4 atoms, 108 k-points, with a search for the band edges over many further k-points): 4 s on 16 vCPUs (AMD EPYC)."]}}